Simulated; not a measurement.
{"formula": "SiSeS", "space_group": "Ima2", "property": "Bader charges", "method": {"name": "r²SCAN+rVV10, with Bader's analysis of the density", "program": "our DFT code", "known_error": "In our tests on over 100 crystals, our DFT code's and VASP's mean charges of an element differed by 0.01 e in the median, and by about 0.3 e at most, in perchlorates, where our DFT code's match a calculation with all the electrons."}, "notes": ["A Bader charge is not an oxidation state: in a salt it's usually smaller, and in an alloy it also counts how the atoms share the space.", "Our own script averages the atoms' charges, and gives any maximum of the density on a bond between two like atoms of a non-metal or metalloid to those atoms.", "The remaining notes are on the crystal's structure and ground state.", "The gap in r²SCAN+rVV10 is typically 20 to 30% too narrow, by our tests."], "values": {"mean_charges_e": {"Si": 2.49, "Se": -1.14, "S": -1.35}, "mean_basin_volumes_Å3": {"Si": 6.9, "Se": 37.6, "S": 34.8}}, "structure": {"cell": {"a": 5.67, "b": 9.736, "c": 5.747}, "sites": [["Si", "4a", 0, 0, 0], ["Se", "4b", 0.25, 0.1278, 0.2209], ["S", "4b", 0.25, 0.6118, 0.2947]], "relaxed_in": "r²SCAN+rVV10", "starting_structure": "a calculated one from the Open Quantum Materials Database"}, "ground_state": {"method": "r²SCAN+rVV10", "program": "our DFT code", "energy_above_hull_meV_per_atom": 18, "magnetic_order": "none"}, "run_times": {"this_property": ["Our DFT code, r²SCAN+rVV10 single point with Bader charges (6 atoms, 245 k-points): 17 s on 4 vCPUs (AMD EPYC)."]}}